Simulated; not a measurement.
{"formula": "BaAuP", "space_group": "Cmcm", "property": "optical response and colour of a metal", "method": {"name": "r²SCAN+rVV10", "program": "dft", "known_error": "In our tests on 21 metals, its reflectance near 633 nm missed the measured one by 4 percentage points in the median, but by 19 to 28 in copper, TiN and AuAl₂, and in an earlier test by 38 in VN."}, "notes": ["The spectrum is that of independent particles, without local fields or spin–orbit coupling. The free electrons' damping isn't calculated, but taken as 0.1 eV. The transitions between bands are smeared by 0.1 eV, and their lifetimes, which would smooth peaks and dips, are left out.", "A reflectance is a flat surface's at normal incidence, and the colour is that of its mirror reflection in daylight. They and ε are means over polarisations. The film is free-standing and has that mean ε, and the sunlight is AM1.5G. The sphere is far smaller than the wavelength, and a value for a range is a mean over photon energy.", "r²SCAN+rVV10 puts the filled d bands of Au too high, so any transitions from them begin too low, in a true metal by some tenths of an eV."], "caution": "Some of these results are doubtful; see the notes after them.", "structure": {"cell": {"a": 6.374, "b": 7.965, "c": 6.435}, "sites": [["Ba", "4c", 0, 0.3586, 0.25], ["Au", "4a", 0, 0, 0], ["P", "4c", 0, 0.7774, 0.25]], "relaxed_in": "r²SCAN+rVV10", "starting_structure": "a calculated one from the Alexandria database"}, "values": {"unscreened_plasma_energy_of_free_electrons_eV": null, "polarisation_of_plasmon_and_onset": "none, as they are those of the mean ε", "lowest_plasmon_eV": null, "interband_onset_eV": null, "reflectance_percent": {"450 nm": 38, "550 nm": 35, "633 nm": 36, "650 nm": 35}, "permittivity_at_633_nm": {"ε1": 12, "ε2": 8.3}, "interband_ε2": {"0.5 eV": 2.9, "0.75 eV": 2.3, "1 eV": 3.8, "1.25 eV": 5.2, "1.5 eV": 7.0, "2 eV": 8.6, "3 eV": 14, "5 eV": 8.1}, "colour_CIELAB": {"L*": 66, "a*": 3, "b*": -4, "C*": 5}, "sunlight_absorbed_by_an_opaque_piece_percent": 65, "daylight_through_a_10_nm_film_percent": 42, "width_of_hyperbolic_range_eV": 0.0, "absorption_of_a_small_sphere_in_water_um2_per_um3": {"400 to 700 nm": 9.6, "700 to 1350 nm": 2.8}, "mean_interband_ε2_from_800_to_2500_nm": 4.2}, "ground_state": {"method": "r²SCAN+rVV10", "program": "dft", "energy_above_hull_meV_per_atom": 49, "magnetic_order": "none"}, "notes_on_the_results": {"notes": ["In this method it is a semimetal, whose few free carriers depend on how the Fermi level is smeared. Their plasma energy comes out about 0.4 eV (0.2 along a, 0.2 along b and 0.6 along c), which is too rough to count as a value, and the plasmon gets none either.", "Up to 8 eV, the mean ε₂ of the transitions between bands has local peaks of 15 at 3.1 eV and 8.5 at 4.6 eV. It is already over 1 at 0.3 eV, the lowest energy that is looked at, so no onset is given.", "At 633 nm, depending on the polarisation, it reflects 32% along a, 33% along b and 41% along c, a contrast of 9 points.", "The absorption of a small sphere of it in water has no strong, clear peak between 0.5 and 5 eV, but rises to 47 μm² per μm³ by 5 eV. The sphere's plasmon needs ε₁ near −3.5 and a small ε₂.", "From 4.96 eV to 6.63 eV, ε₁ is negative for one polarisation and positive for another, and that is the widest of several such stretches. But to count as hyperbolic it has to be larger in size than ε₂ in both, and no such range is 0.05 eV wide. Within that stretch it comes nearest at 5.42 eV, where ε is 3.6 + 8.2i along a, −0.59 + 6.3i along b and −3.0 + 7.0i along c.", "The remaining notes are on the crystal's structure and ground state.", "The crystal's relaxation began in space group Cmc2_1 with 6 atoms in the primitive cell, and ended within 0.03 Å of the higher symmetry of space group Cmcm.", "The crystal lies 49 meV per atom above another structure of this formula, one from the Materials Project in space group P6_3/mmc.", "The ground state's bands, in r²SCAN+rVV10, touch or overlap only slightly, and that functional can close a real gap."]}, "run_times": {"this_property": ["r²SCAN+rVV10 single point with independent-particle optics (6 atoms, 392 k-points, 196-point k-mesh for the optics, 90 bands, k·p interpolation between the k-points): 44 s on 4 vCPUs (AMD EPYC)."]}}